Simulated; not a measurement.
{"formula": "LaPd2Ag3", "space_group": "P6/mmm", "property": "plasma frequency and Fermi velocity", "method": {"name": "r²SCAN", "program": "The DFT code and BoltzTraP2 26.3.1", "known_error": "In our tests on 28 metals, its plasma frequencies missed the measured ones by 13% in the median and were mostly too high, most of all in the magnets Fe and FeSn, at 1.7 and 2.6 times the measured."}, "notes": ["BoltzTraP2 interpolated the bands from 915 irreducible k-points. The sums over the Fermi surface are at 300 K, without spin–orbit coupling. The plasma frequency is Drude's, unscreened. All electrons are taken to have one mean free path λ, which isn't calculated. Correlations that make electrons heavier are left out."], "structure": {"cell": {"a": 5.455, "c": 4.624}, "sites": [["La", "1a", 0, 0, 0], ["Pd", "2c", "1/3", "2/3", 0], ["Ag", "3g", 0.5, 0, 0.5]], "relaxed_in": "r²SCAN", "starting_structure": "a calculated one from the Alexandria database"}, "values": {"plasma_frequency_eV": 3.82, "rms_fermi_velocity_1e5_m_per_s": 6.33, "resistivity_times_mean_free_path_1e-16_ohm_m2": 23.2, "lowest_plasma_frequency_eV": 3.22, "highest_plasma_frequency_eV": 4.8, "resistivity_times_mean_free_path_along_best_axis_1e-16_ohm_m2": 16.0, "resistivity_times_mean_free_path_along_worst_axis_1e-16_ohm_m2": 29.8}, "ground_state": {"method": "r²SCAN", "program": "dft", "energy_above_hull_meV_per_atom": 14, "magnetic_order": "none"}, "notes_on_the_results": {"notes": ["The plasma frequency is 3.22 eV in the ab plane and 4.80 along c, with a root mean square of 3.82. On their own k-mesh, these sums have 0.28 states per eV and atom at the Fermi level.", "The resistivity times λ is 29.8 × 10⁻¹⁶ Ω m² in the ab plane and 16.0 along c, with a harmonic mean of 23.2."]}, "run_times": {"this_property": ["r²SCAN single point with band energies, 2 runs (6 atoms, 441 k-points): 12 s (bands at 72 k-points) and 16 s (bands at 152 k-points) on 4 vCPUs (AMD EPYC).", "r²SCAN single point with band energies, 5 runs (6 atoms, 441 k-points): from 10 s (bands at 363 k-points) to 12 s (bands at 320 k-points) on 16 vCPUs (AMD EPYC), summing to 52 s.", "BoltzTraP2, band interpolation and Boltzmann transport, 4 runs (6 atoms, 4 bands): from 5 s (363 irreducible k-points) to 13 s (915 irreducible k-points) on 4 vCPUs (AMD EPYC), summing to 31 s.", "Together these used 18 vCPU-minutes."]}}